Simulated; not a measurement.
{"formula": "ErP", "space_group": "Fm-3m", "property": "electron–phonon coupling and superconductivity", "method": {"name": "Harmonic phonons and their coupling to the electrons by linear response in r²SCAN, without spin–orbit coupling, and then the isotropic Eliashberg equations, with an assumed μ* of 0.13, the conventional value (arXiv:cond-mat/9604124), which we take at the phonons' root mean square energy", "program": "our DFT code", "known_error": "In our tests on 39 superconductors it gave 0.3 to 5.5 times the measured transition temperature, and typically 1.3 times, on 20 its λ was typically 1.5 times the value inferred from experiment, and a few metals that hardly superconduct, or don't, got transitions of up to 12 K, but no crystal in those tests has 4f moments."}, "notes": ["The mesh of phonons stands for a supercell 16 Å wide. The electrons' smearing of 0.4 eV, with which the phonons were calculated, can hide a weak charge-density wave. For the sums over the Fermi surface, the phonons and their coupling were interpolated onto a much denser mesh.", "The 4f moments of Er, which would break the pairs and could remove any transition, are left out.", "A transition temperature of zero means that none was found down to 0.1 K.", "The remaining notes are on the crystal's structure and ground state.", "Er is calculated as trivalent, with its 4f electrons held in the core, so their moment and levels are left out. Its PAW file is pslibrary's, regenerated with an added f projector that was set by agreement with VASP."], "values": {"electron_phonon_coupling_lambda": 0.1, "lambda_by_the_element_that_moves": {"Er": 0.02, "P": 0.09}, "three_lowest_branches_share_of_lambda_percent": 12, "most_strongly_coupled_share_of_the_zone_that_gives_half_of_lambda_percent": 4, "superconducting_temperature_without_4f_moments_K": 0.0, "superconducting_temperature_at_other_mu_star_without_4f_moments_K": {"0.10": 0, "0.16": 0}, "superconducting_temperature_anisotropic_without_4f_moments_K": 0.0, "sommerfeld_coefficient_with_phonon_enhancement_mJ_per_K2_per_mol_of_formula_units": 0.41, "states_of_both_spins_at_fermi_level_per_eV_per_atom": 0.08, "plasma_energy_eV": 2.0, "root_mean_square_fermi_speed_1e6_m_per_s": 0.66, "coupling_weighted_logarithmic_mean_phonon_energy_meV": 27, "coupling_weighted_root_mean_square_phonon_energy_meV": 30, "lambda_times_mean_square_phonon_energy_meV2": 95, "phonon_energy_below_which_half_of_lambda_lies_meV": 31, "highest_phonon_energy_meV": 40}, "structure": {"cell": {"a": 5.605}, "sites": [["Er", "4a", 0, 0, 0], ["P", "4b", 0.5, 0.5, 0.5]], "relaxed_in": "r²SCAN", "starting_structure": "a calculated one from the Materials Project"}, "ground_state": {"method": "r²SCAN", "program": "our DFT code", "energy_above_hull_meV_per_atom": 0, "magnetic_order_without_4f_moments": "none"}, "notes_on_the_results": {"notes": ["With an eighth of the points on the mesh for the Fermi surface, λ comes out within 1%. The full mesh's density of states is within 3% of the converged one. The phonons' own mesh wasn't refined."]}, "run_times": {"this_property": ["Our DFT code, r²SCAN single point (2 atoms, 6×6×6 k-mesh): 4 s on 4 vCPUs (Intel Xeon).", "Our DFT code, r²SCAN relaxation, 2 runs (2 atoms): 4 s (13×13×13 k-mesh, 3 steps) and 8 s (17×17×17 k-mesh, 2 steps) on 4 vCPUs.", "Our DFT code, r²SCAN DFPT electron–phonon coupling with its ground state, Boltzmann resistivity and Eliashberg equations (2 atoms, 12×12×12 k-mesh, 4×4×4 q-mesh, 30×30×30 fine k- and q-mesh): 3.0 min on 16 vCPUs (Intel Xeon).", "Together these used 50 vCPU-minutes."]}}